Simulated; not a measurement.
{"formula": "Y2CoMnO6", "space_group": "P2_1/c", "property": "vacancy", "of": {"defect": "O vacancy", "site": ["O", "4e", 0.1517, 0.186, 0.4481], "charge": 0}, "method": {"name": "r²SCAN+U (U = 2.3 eV on Co and 1.7 eV on Mn) supercell, relaxed in a fixed cell", "program": "dft", "known_error": ""}, "notes": ["It is in a ferromagnetic supercell of 80 atoms that repeats every 10.5 Å.", "With a U, the energy of elemental O has a shift that is fitted to measured formation enthalpies.", "In the compound the chemical potential of O is at most its element's, and wherever it is lower, the vacancy costs less by as much.", "Only the neutral defect was calculated, though in a crystal with a gap a charged one may cost less.", "An element's sites are numbered in the order in which the structure lists them.", "The remaining notes are on the crystal's structure and ground state.", "In our tests on oxides, the gap in r²SCAN with a U missed measured ones by 0.5 eV on average, and was about as often too wide as too narrow.", "r²SCAN+U can choose the wrong magnetic order, or give one to a crystal that really has none."], "values": {"formation_energy_with_its_atom_put_in_its_element_eV": 4.38, "element_as": "O₂'s fitted energy", "change_of_net_moment_muB": 2.0}, "structure": {"cell": {"a": 5.243, "b": 5.578, "c": 9.137, "beta": 124.7}, "sites": [["Y", "4e", 0.2294, 0.0718, 0.749], ["Co", "2a", 0, 0, 0], ["Mn", "2d", 0.5, 0, 0.5], ["O", "4e", 0.1517, 0.186, 0.4481], ["O", "4e", 0.2616, 0.7095, 0.4417], ["O", "4e", 0.3679, 0.0377, 0.2592]], "relaxed_in": "r²SCAN+U (U = 2.3 eV on Co and 1.7 eV on Mn)", "starting_structure": "a calculated one from the Materials Project"}, "ground_state": {"method": "r²SCAN+U", "program": "dft", "energy_above_hull_meV_per_atom": 0, "magnetic_order": "ferromagnetic"}, "notes_on_the_results": {"notes": ["Of the sites that DFT relaxed, the cheapest is O1.", "Relaxing moves the nearest atoms: 1 Mn by 0.03 Å outwards; 1 Co by 0.06 Å outwards; 1 Y by 0.14 Å outwards.", "The crystal's gap in r²SCAN+U is 1.85 eV, and the vacancy leaves 1.0 electrons in it, about 1.1 eV above the valence band. Further filled levels lie up to about 0.3 eV above the valence band.", "Taken as a simple anion's, the vacancy frees two electrons. A U can hold them on single atoms, so relaxations were started with them on chosen atoms, and with none chosen. In the lowest, they go mainly to 1 Mn at 1.9 Å and 1 Mn at 4.8 Å from the empty site. The moment within those atoms' spheres is 3.2 to 3.3 μB, against 2.7 in the crystal. Of the three starts, one ended in that state. The start on 1 Mn at 1.9 Å and 1 Mn at 3.9 Å ended with them on 1 Mn at 1.9 Å and 1 Mn at 3.9 Å, 0.06 eV higher. The start on 1 Mn at 3.8 Å and 1 Mn at 3.9 Å ended with them on 1 Mn at 1.9 Å and 1 Mn at 3.8 Å, 0.09 eV higher. Other placements may be lower.", "A learned potential (PET-OMat) gave DFT its first guesses, and found no other low minimum by pushing the atoms around this vacancy. Also relaxed: O3, 0.05 eV higher (its largest move is O's 0.32 Å and its highest filled level lies about 1.1 eV above the valence band); O2, 0.06 eV higher (its largest move is Y's 0.26 Å and its highest filled level lies about 1.2 eV above the valence band)."]}, "run_times": {"this_property": ["The learned potential PET-OMat, relaxations of a supercell with a vacancy (79 atoms, 3 defect positions): 33 s on 16 vCPUs (Intel Xeon).", "r²SCAN+U single point, 7 runs (spin-polarised): from 7 s (20 atoms, 96 k-points) to 4.3 min (79 atoms, 24 k-points) on 16 vCPUs, summing to 14 min.", "r²SCAN+U single point (20 atoms, 24 k-points, spin-polarised): 52 s on 4 vCPUs (Intel Xeon).", "r²SCAN+U relaxation in a fixed cell, 10 runs (6 k-points, spin-polarised): from 58 s (79 atoms, 7 steps) to 6.9 min (79 atoms, 10 steps) on 16 vCPUs, summing to 30 min.", "Together these used 12 vCPU-hours.", "Its runs, timed or not, include those on the perfect crystal, but not any shared ones behind its element's energy."]}}